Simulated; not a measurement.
{"material": "amorphous Al₄₇Si₃₅Ba₁₈ oxide", "nominal_atomic_percent": {"Al": 18.18, "Ba": 6.96, "O": 61.32, "Si": 13.54}, "how_its_cells_were_made": "The learned potential PET-MAD-S 1.6 cooled 6 melts of about 100 atoms (starting temperature 4000 to 4400 K) at 89 to 96 K/ps, with its pressure corrected to DFT's, to 45% of their starting temperature, and then to 300 K in a few ps. VASP, in r²SCAN+rVV10 without spin, then relaxed each glass's atoms and volume at 0 K. Springs kept the hot anions from pairing. So fast a quench leaves more disorder than a real glass has, and the composition may really crystallise or unmix.", "cell": "Number 5 of 6. One cell's values scatter about the glass's.", "atoms_in_the_cell": {"Al": 18, "Ba": 7, "O": 60, "Si": 13}, "structure": {"method": "A learned potential's quench, last relaxed in r²SCAN+rVV10 by our DFT code.", "cubic_cell_side_angstrom": 11.237, "positions_angstrom": {"Al": [[9.06, 9.8, 9.66], [8.63, 3.78, 4.23], [10.63, 1.95, 4.01], [7.54, 3.33, 8.18], [3.48, 5.77, 10.18], [0.54, 9.77, 8.89], [9.94, 4.88, 1.79], [7.83, 1.76, 5.46], [6.34, 8.01, 9.97], [7.78, 6.38, 3.16], [6.0, 5.35, 7.69], [2.34, 8.33, 5.05], [8.94, 5.81, 6.33], [10.8, 1.12, 1.5], [4.79, 9.6, 6.35], [7.12, 7.87, 7.53], [2.26, 2.25, 1.95], [3.6, 10.01, 9.85]], "Ba": [[6.59, 0.06, 8.67], [4.72, 3.8, 4.18], [10.74, 8.27, 1.37], [4.36, 10.57, 2.38], [9.33, 9.56, 5.9], [10.68, 1.71, 8.17], [4.66, 2.72, 10.83]], "O": [[0.66, 1.94, 2.69], [0.33, 10.85, 1.06], [8.39, 5.46, 4.63], [7.0, 7.74, 3.87], [5.69, 0.29, 0.15], [7.11, 2.92, 4.36], [9.47, 2.56, 5.28], [3.72, 0.38, 9.01], [6.39, 9.39, 6.99], [3.15, 4.32, 9.21], [3.68, 1.88, 2.83], [4.87, 5.43, 0.01], [7.94, 0.18, 4.69], [6.03, 3.87, 8.81], [7.73, 8.76, 9.15], [1.92, 0.76, 6.93], [6.45, 5.55, 2.25], [4.5, 4.87, 6.84], [3.63, 2.52, 7.38], [2.21, 1.33, 0.46], [2.75, 5.65, 2.63], [1.9, 4.58, 6.82], [9.06, 4.24, 0.43], [3.34, 8.42, 6.68], [7.77, 4.78, 7.19], [4.43, 0.05, 6.56], [4.54, 6.54, 4.2], [0.32, 5.46, 1.57], [10.66, 5.45, 6.49], [1.29, 6.97, 7.81], [8.28, 10.67, 11.02], [7.25, 11.17, 2.18], [2.69, 8.24, 3.31], [6.1, 6.89, 6.24], [10.6, 9.0, 9.91], [5.07, 9.18, 9.76], [9.25, 10.94, 8.35], [6.34, 6.76, 8.71], [9.6, 0.96, 2.81], [2.23, 6.22, 0.04], [2.38, 3.75, 1.06], [7.47, 1.93, 7.12], [4.59, 7.41, 1.73], [10.26, 1.92, 0.07], [11.24, 0.68, 5.21], [0.34, 10.05, 7.14], [1.41, 6.86, 5.3], [0.94, 0.03, 9.73], [2.73, 10.08, 0.12], [2.26, 9.12, 8.92], [8.67, 7.42, 6.85], [9.89, 3.63, 3.06], [9.19, 6.4, 2.2], [8.71, 2.89, 9.41], [6.7, 7.38, 0.29], [7.62, 1.96, 0.39], [3.69, 6.93, 8.92], [1.86, 10.01, 5.02], [9.29, 9.63, 3.21], [4.93, 8.99, 4.74]], "Si": [[3.3, 4.12, 7.61], [7.22, 0.36, 0.59], [5.72, 6.37, 1.05], [3.6, 6.99, 2.92], [8.92, 2.8, 11.03], [5.72, 7.54, 4.8], [3.43, 0.92, 7.5], [8.51, 11.0, 3.21], [1.53, 11.19, 0.01], [2.67, 7.78, 8.07], [0.96, 5.93, 6.56], [1.06, 10.98, 5.99], [1.87, 5.25, 1.28]]}}, "density": {"method": "The volume that VASP's r²SCAN+rVV10 gave after the learned potential's quench.", "known_error": "It was 4% from the measured density (root mean square) in 45 oxide glasses and dense films.", "g_per_cm3": 3.24}, "thermal_conductivity": {"method": "Calculated by the harmonic theory of Allen and Feldman, in r²SCAN+rVV10 without spin, by our plane-wave PAW DFT code. That relaxed the cell's atoms again at its volume, to 0.003 eV/Å, and found its force constants by perturbation theory, at 500 eV and Γ. They were interpolated to 4×4×4 wavevectors, with the long-ranged forces of the Born charges. A mode's diffusivity sums its couplings to the others by the heat flux, and we gave that sum's delta function a Gaussian's standard deviation of 1.4 meV, which is four spacings of the lower half of the modes. The modes have Bose–Einstein statistics, and the structure is frozen at every temperature. Anharmonicity, the long free paths of sound waves, any electrons' heat and a film's interfaces are left out.", "known_error": "It usually reads low, and it failed its check on films. For about 55 bulk oxide glasses at room temperature, it gave a median 0.8 of the measured value, and 0.65 to 1.1 for eight in ten. About a quarter of those were measured as diffusivities, which we multiplied by our own heat capacities. For 19 oxide and nitride films the median was 0.8 too, but that range was 0.5 to 1.6, and it predicted the changes between one laboratory's films no better than assuming none. In–Zn and In–Ga–Zn oxides read 0.45 to 0.75, and no oxide of Hf or Zr could be checked. Other temperatures are nearly unchecked, and the cold values can be much lower still, as Si₃N₄'s was at 100 K.", "at_300_k_w_per_m_k": 0.784, "along_x_y_and_z_at_300_k_w_per_m_k": [0.769, 0.746, 0.839], "by_temperature_w_per_m_k": {"100 K": 0.381, "150 K": 0.538, "200 K": 0.648, "250 K": 0.727, "300 K": 0.784, "400 K": 0.86, "500 K": 0.906, "600 K": 0.935}}, "dielectric_response": {"method": "Perturbation theory in r²SCAN+rVV10 by our DFT code, on a shifted 2×2×2 mesh, with the ions' part from the harmonic modes at Γ. One soft mode can dominate that part in a cell.", "known_error": "These weren't themselves checked against measurements. In 356 oxide cells both constants were a median 2% above those of a method in VASP, whose static constant erred by about 25% against measured oxides. That one was 1.6 to 1.8 times too high for five of nine films with much La or Zr, and only 0.4 to 0.6 of the four highest measured constants, those of Nb₂O₅, SrTa₂O₆, LaLuO₃ and a bismuth borate.", "electronic_dielectric_constant": 2.56, "static_dielectric_constant": 7.56, "mean_born_charges_e": {"Al": 2.62, "Ba": 2.59, "O": -1.75, "Si": 3.07}}, "run_times": ["r²SCAN+rVV10 relaxation, perturbation theory with a field and Allen–Feldman sums in our DFT code (98 atoms): 454 s on 16 vCPUs (AMD EPYC)."]}